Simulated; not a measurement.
{"material": "amorphous SiO₂/largely crystalline HfO₂ with an oxide layer of 50% Ta and 50% W, at 3.6×10¹⁴ cations/cm²", "family": "thinner and thicker dipole layers between amorphous silica and largely crystalline hafnia", "design": {"dopant": "W", "codopant": "Ta", "share": 50, "cations": 4}, "added_cations_1e14_per_cm2": {"Ta": 1.81, "W": 1.81}, "method": "Learned potentials made this structure. NEP89 quenched the two films, and PET-MAD relaxed them, and then, with every mass set to 25 u, melted the middle of the stack at 5000 K, held it at 3200 K for 4.5 ps, cooled it to 1400 K in 9 ps and then to 100 K, and relaxed it. r²SCAN at 500 eV (PAW, Γ point, dipole correction) then relaxed it for up to 12 steps, towards 0.12 eV/Å. Atoms tagged 0 stayed where the potentials put them, and those tagged 2 moved as one body. The undoped stacks' and crystalline oxides' values were calculated beforehand in the DFT code, with the same PAW files. A threshold shift is the vacuum step of a blank, which is the same stack with a layer of HfO₂, less this stack's. The blank's layer has as many cations as this one. What HSE06 adds to the blank is taken from a blank with eight. No cell was tested for whether bonds still join the silica to the hafnia.", "check_against_measurements": "At this dose the method failed its check. With La, Al and Y, mean shifts from the blank were 0.165 V off, where predicting no shift gives 0.166, though the three came out in the measured order. From the stack with no layer, which wasn't the check's zero, they were 0.05 V off. The measured values were interpolated or scaled from other doses, and the other elements and quantities are unchecked at this one. Measured with Ta alone, in other stacks: about +0.1 V from a cap of unknown dose (Sato et al., VLSI Symposium 2008). No measured shift was compared for W.", "limits": "There is no silicon channel, gate metal or fixed charge, and the layer was put at the interface by hand. The potentials have no explicit long-range electrostatics. PET-MAD's energies favour large dipoles more than r²SCAN's do, so it probably exaggerates differences between layers. The slab's free faces can set its gap. The melt's height is fixed by an assumed volume for each oxide, which the added thickness mostly repeats.", "note": "This is one small glass. Its step scatters from glass to glass by 0.6 to 1.2 V, depending on the layer, so only the mean of many is a prediction. A state's shares are as the DFT code divides it among the atoms, and another division would give other shares.", "zero_of_the_shifts": "The blank only adds HfO₂ to HfO₂, which should shift nothing, yet its vacuum step lies 0.21 ± 0.05 V from that of the stack with no layer, for an unknown cause. So the zero of these shifts is unsure by about that much, and those from the blank were mostly more negative than the measured ones. This layer's mean shift is negative from the blank and positive from the stack with no layer, so the calculation doesn't show which way it moves a threshold.", "threshold_shift_of_all_cells_V": {"mean": -0.165, "standard_error": 0.078, "cells": 126, "mean_from_the_stack_with_no_layer": 0.047}, "r2SCAN": {"vacuum_step_hafnia_less_silica_eV": -1.367, "slab_gap_eV": 3.587, "highest_filled_state_shares": {"O": 0.95, "Si": 0.0, "Hf": 0.02, "W": 0.0, "Ta": 0.03}, "lowest_empty_state_shares": {"O": 0.4, "Si": 0.0, "Hf": 0.08, "W": 0.51, "Ta": 0.01}, "threshold_shift_V": -0.301, "largest_force_left_eV_per_angstrom": 0.524, "dopants": {"Ta": {"effective_coordination_number": 4.81, "oxygen_bond_angstrom": 1.933, "share_of_its_oxygens_on_Si": 0.0, "share_of_its_oxygens_on_Hf": 0.7}, "W": {"effective_coordination_number": 3.77, "oxygen_bond_angstrom": 1.784, "share_of_its_oxygens_on_Si": 0.0, "share_of_its_oxygens_on_Hf": 0.62}}, "Si_O_Si_bridges": 47, "oxygens_on_one_Si": 2, "O_O_bonds": 0}, "structure_from_the_learned_potentials": {"cell_angstrom": [10.5, 10.5, 29.0], "elements": "O O O Si O O Si O O Si Si Si O O Si Si O Si O Si O Si Si Si O O Si O Si O O O Si Si O O Si O O Si O O Si O O O O O O O O O O Si O Si Si O O Si O O O O O O O O Si O O O O O O O Hf Hf Hf Hf Hf Hf O Hf O Hf O O O O Hf O Hf O O O Hf O O Hf O O O O O O Hf Hf O O O O Hf Hf O O O O O O O O O O Hf O O O O O Hf Hf Hf Hf O Hf O Hf O O O O O Hf W O O W O Ta Ta O O O O O O O O", "tags": "100100001000001110111101111100100010100001000010111100110001100001110101211222212111111212221122221122111111212121212111212221212211222212121221111111111111111", "positions_angstrom": [[1.514, 10.279, 13.232], [1.394, 6.51, 7.747], [8.62, 4.161, 5.49], [0.581, 6.63, 11.261], [8.257, 10.079, 9.029], [5.277, 7.773, 5.961], [3.845, 8.242, 6.529], [9.301, 0.424, 6.928], [5.081, 8.324, 10.475], [4.896, 7.31, 9.24], [1.675, 0.043, 9.115], [8.517, 4.153, 8.618], [9.757, 8.275, 7.661], [2.667, 0.768, 8.078], [8.479, 10.127, 10.682], [7.098, 2.426, 11.351], [5.778, 2.374, 12.298], [6.628, 7.547, 6.815], [4.318, 5.922, 9.888], [3.134, 0.094, 13.371], [4.09, 2.085, 10.271], [7.461, 7.874, 12.624], [4.367, 3.67, 6.532], [4.643, 8.21, 12.033], [9.996, 10.122, 11.269], [9.962, 5.672, 11.948], [8.466, 5.156, 11.536], [0.971, 8.05, 11.98], [2.022, 5.938, 6.364], [6.277, 7.185, 8.382], [7.82, 8.798, 11.336], [3.202, 4.806, 6.398], [3.911, 0.792, 7.068], [8.727, 9.536, 7.579], [6.533, 2.704, 9.831], [3.847, 7.892, 8.133], [0.96, 9.689, 11.806], [3.892, 2.138, 6.11], [4.679, 3.568, 8.122], [0.535, 7.675, 8.467], [0.061, 2.708, 6.658], [8.04, 3.624, 11.937], [7.195, 4.681, 6.16], [7.486, 8.92, 6.747], [1.434, 8.998, 8.711], [0.747, 5.16, 5.648], [8.318, 8.214, 13.938], [3.81, 9.864, 6.287], [10.466, 7.072, 9.836], [7.82, 0.983, 11.287], [5.915, 8.251, 13.031], [3.345, 1.598, 12.788], [7.202, 4.192, 7.698], [10.064, 4.243, 6.309], [7.482, 6.304, 12.149], [3.497, 5.596, 11.276], [5.148, 2.332, 9.05], [7.341, 6.294, 6.099], [0.371, 0.977, 8.914], [4.224, 2.55, 11.834], [1.96, 10.394, 10.696], [2.702, 7.331, 5.775], [9.688, 4.899, 7.76], [8.979, 2.593, 8.734], [5.714, 4.137, 5.682], [1.906, 5.73, 11.045], [3.82, 4.131, 11.874], [8.333, 5.056, 9.925], [9.943, 1.676, 7.782], [3.913, 6.786, 12.306], [5.21, 1.019, 8.063], [3.777, 9.491, 12.369], [9.97, 0.85, 23.51], [1.408, 6.933, 17.599], [1.161, 1.515, 17.821], [1.221, 3.244, 21.494], [2.973, 4.661, 21.976], [1.22, 1.998, 23.082], [8.226, 7.243, 23.086], [0.961, 3.164, 19.151], [6.472, 4.662, 21.975], [8.249, 3.462, 19.336], [6.826, 1.945, 19.04], [8.274, 8.116, 19.32], [6.469, 9.893, 16.081], [4.682, 8.753, 15.821], [9.721, 3.446, 17.736], [8.232, 8.492, 21.503], [6.412, 7.115, 19.18], [1.222, 5.771, 21.695], [9.973, 9.907, 21.988], [1.224, 8.493, 21.502], [2.888, 0.533, 18.316], [2.747, 8.047, 15.417], [9.976, 8.539, 23.465], [2.972, 8.541, 23.458], [8.222, 1.996, 23.08], [2.97, 3.294, 23.451], [6.683, 2.112, 16.067], [6.409, 6.086, 17.255], [9.971, 3.292, 23.456], [4.721, 0.523, 21.692], [9.978, 9.622, 19.823], [8.299, 9.692, 17.942], [6.265, 9.704, 19.667], [2.923, 7.153, 19.63], [4.669, 8.243, 19.363], [3.012, 5.616, 18.242], [4.724, 5.775, 21.687], [9.177, 1.094, 16.638], [6.469, 3.292, 23.446], [3.229, 4.501, 19.885], [2.97, 9.909, 21.985], [6.373, 0.327, 17.939], [2.977, 6.098, 23.504], [6.432, 4.346, 19.905], [8.224, 0.519, 21.696], [9.982, 4.378, 19.953], [3.857, 10.306, 14.8], [3.059, 9.726, 19.848], [2.971, 0.853, 23.507], [9.932, 7.12, 19.47], [1.22, 0.521, 21.697], [4.719, 3.249, 21.492], [6.471, 9.91, 21.984], [4.476, 9.593, 17.694], [6.473, 6.099, 23.503], [4.463, 6.999, 17.49], [8.228, 3.244, 21.494], [8.224, 5.772, 21.692], [8.023, 8.573, 15.869], [4.802, 3.053, 19.451], [4.72, 1.999, 23.076], [4.725, 7.245, 23.082], [9.972, 6.097, 23.508], [9.973, 4.659, 21.98], [4.654, 1.65, 17.763], [1.224, 7.244, 23.087], [6.254, 7.424, 15.696], [6.474, 8.541, 23.456], [10.15, 8.704, 15.911], [4.723, 8.497, 21.5], [6.469, 0.852, 23.505], [1.09, 8.161, 19.436], [1.07, 7.573, 15.912], [4.658, 4.3, 17.77], [9.7, 1.697, 19.448], [5.233, 3.246, 16.213], [2.926, 2.014, 19.598], [8.586, 2.966, 16.316], [10.071, 0.372, 18.178], [0.65, 6.242, 14.955], [1.722, 4.272, 17.752], [5.749, 4.795, 15.523], [7.427, 4.283, 17.462], [1.205, 9.617, 17.972], [9.151, 3.634, 14.831], [3.932, 2.752, 15.251], [8.153, 7.16, 17.334]]}, "structure_after_r2SCAN": {"cell_angstrom": [10.5, 10.5, 29.0], "elements": "O O O Si O O Si O O Si Si Si O O Si Si O Si O Si O Si Si Si O O Si O Si O O O Si Si O O Si O O Si O O Si O O O O O O O O O O Si O Si Si O O Si O O O O O O O O Si O O O O O O O Hf Hf Hf Hf Hf Hf O Hf O Hf O O O O Hf O Hf O O O Hf O O Hf O O O O O O Hf Hf O O O O Hf Hf O O O O O O O O O O Hf O O O O O Hf Hf Hf Hf O Hf O Hf O O O O O Hf W O O W O Ta Ta O O O O O O O O", "tags": "100100001000001110111101111100100010100001000010111100110001100001110101211222212111111212221122221122111111212121212111212221212211222212121221111111111111111", "positions_angstrom": [[1.518, 10.241, 13.247], [1.394, 6.51, 7.747], [8.62, 4.161, 5.49], [0.588, 6.606, 11.274], [8.257, 10.079, 9.029], [5.277, 7.773, 5.961], [3.845, 8.242, 6.529], [9.301, 0.424, 6.928], [4.995, 8.373, 10.468], [4.896, 7.31, 9.24], [1.675, 0.043, 9.115], [8.517, 4.153, 8.618], [9.757, 8.275, 7.661], [2.667, 0.768, 8.078], [8.458, 10.092, 10.656], [7.083, 2.373, 11.34], [5.756, 2.305, 12.275], [6.628, 7.547, 6.815], [4.334, 5.927, 9.893], [3.103, 0.181, 13.484], [4.078, 2.103, 10.261], [7.483, 7.825, 12.418], [4.367, 3.67, 6.532], [4.615, 8.256, 12.032], [9.963, 10.009, 11.286], [9.925, 5.68, 11.933], [8.452, 5.109, 11.523], [1.025, 8.016, 12.016], [2.022, 5.938, 6.364], [6.277, 7.185, 8.382], [7.67, 8.749, 11.111], [3.202, 4.806, 6.398], [3.911, 0.792, 7.068], [8.727, 9.536, 7.579], [6.541, 2.669, 9.822], [3.847, 7.892, 8.133], [0.955, 9.658, 11.815], [3.892, 2.138, 6.11], [4.679, 3.568, 8.122], [0.535, 7.675, 8.467], [0.061, 2.708, 6.658], [8.006, 3.588, 11.922], [7.195, 4.681, 6.16], [7.486, 8.92, 6.747], [1.434, 8.998, 8.711], [0.747, 5.16, 5.648], [8.649, 8.215, 13.431], [3.81, 9.864, 6.287], [10.491, 7.085, 9.853], [7.826, 0.939, 11.304], [5.958, 8.254, 13.018], [3.257, 1.618, 12.74], [7.202, 4.192, 7.698], [10.064, 4.243, 6.309], [7.398, 6.244, 12.056], [3.506, 5.601, 11.273], [5.148, 2.332, 9.05], [7.341, 6.294, 6.099], [0.371, 0.977, 8.914], [4.203, 2.551, 11.831], [1.951, 10.361, 10.708], [2.702, 7.331, 5.775], [9.688, 4.899, 7.76], [8.979, 2.593, 8.734], [5.714, 4.137, 5.682], [1.91, 5.703, 11.052], [3.868, 4.149, 11.868], [8.337, 5.042, 9.919], [9.943, 1.676, 7.782], [3.904, 6.825, 12.278], [5.21, 1.019, 8.063], [3.905, 9.58, 12.561], [10.537, 0.902, 22.767], [1.993, 6.985, 16.871], [1.691, 1.557, 17.014], [1.788, 3.296, 20.751], [3.54, 4.713, 21.232], [1.787, 2.05, 22.339], [8.793, 7.295, 22.342], [1.545, 3.179, 18.389], [7.04, 4.714, 21.232], [8.831, 3.465, 18.592], [7.411, 1.957, 18.33], [8.89, 8.124, 18.658], [6.987, 9.91, 15.373], [5.246, 8.654, 15.226], [10.258, 3.428, 16.994], [8.799, 8.544, 20.76], [6.952, 7.173, 18.539], [1.789, 5.823, 20.952], [10.54, 9.959, 21.245], [1.791, 8.545, 20.759], [3.457, 0.54, 17.324], [3.382, 7.913, 14.668], [10.543, 8.591, 22.722], [3.539, 8.593, 22.715], [8.789, 2.048, 22.337], [3.537, 3.346, 22.707], [7.262, 2.224, 15.137], [6.997, 6.056, 16.732], [10.538, 3.344, 22.712], [5.288, 0.575, 20.948], [10.554, 9.672, 19.082], [8.867, 9.681, 17.245], [6.853, 9.758, 18.992], [3.488, 7.168, 18.937], [5.215, 8.302, 18.68], [3.569, 5.646, 17.533], [5.291, 5.827, 20.944], [9.68, 1.063, 15.902], [7.036, 3.344, 22.703], [3.768, 4.503, 19.151], [3.537, 9.961, 21.241], [6.939, 0.332, 17.246], [3.544, 6.15, 22.76], [7.01, 4.406, 19.138], [8.791, 0.571, 20.953], [10.559, 4.399, 19.203], [3.71, 10.534, 15.008], [3.567, 9.783, 19.034], [3.538, 0.905, 22.763], [10.571, 7.173, 18.838], [1.786, 0.573, 20.954], [5.286, 3.301, 20.749], [7.038, 9.962, 21.24], [5.137, 9.617, 17.057], [7.04, 6.151, 22.76], [4.996, 7.072, 16.79], [8.794, 3.296, 20.751], [8.791, 5.824, 20.948], [8.59, 8.572, 15.361], [5.357, 3.069, 18.703], [5.287, 2.051, 22.333], [5.292, 7.297, 22.338], [10.539, 6.149, 22.764], [10.54, 4.71, 21.237], [5.316, 1.724, 16.963], [1.79, 7.296, 22.343], [6.876, 7.424, 15.252], [7.042, 8.593, 22.712], [10.691, 8.529, 15.184], [5.29, 8.549, 20.756], [7.036, 0.904, 22.761], [1.706, 8.239, 18.698], [1.67, 7.484, 15.148], [5.248, 4.378, 17.084], [10.307, 1.723, 18.742], [5.828, 3.342, 15.484], [3.505, 2.019, 18.677], [9.16, 2.946, 15.534], [10.645, 0.413, 17.446], [1.307, 6.063, 14.308], [2.267, 4.336, 17.012], [6.294, 4.926, 14.852], [7.979, 4.241, 16.708], [1.731, 9.652, 17.178], [9.835, 3.617, 14.095], [4.432, 2.965, 14.601], [8.776, 7.09, 16.787]]}, "run_times": ["melt and quench of 2 cells with the learned potential PET-MAD, 64 runs (159 atoms): 2,509 to 5,052 s each on 4 vCPUs (AMD EPYC, Intel Xeon).", "r²SCAN relaxation, 128 runs (159 atoms): 104 to 680 s each on 16 vCPUs (AMD EPYC, Intel Xeon).", "HSE06 single point, 4 runs (159 atoms): 399 to 726 s each on 16 vCPUs (AMD EPYC)."]}